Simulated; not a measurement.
{"material": "amorphous Hf₅₆Ta₃₄Ba₁₀ oxide", "family": "amorphous high-κ oxides", "design": {"base": "Hf", "second": "Ta", "second_percent": 34, "third": "Ba", "third_percent": 10, "fourth": null, "fourth_percent": 0, "nitrogen": 0}, "nominal_atomic_percent": {"Ba": 3.26, "Hf": 18.24, "O": 67.43, "Ta": 11.07}, "method": "One cell of this glass, which learned potentials quenched from the melt and DFT then relaxed. One cell's values scatter about the glass's. Springs kept the hot anions from pairing. So fast a quench leaves more disorder than a real glass has, and the composition may really crystallise or unmix. VASP then calculated the cells in r²SCAN+rVV10 at one k-point, without spin. A cell counts as relaxed if no force is over 0.15 eV/Å. A learned potential proposes how the ions follow a strain or a field, and directions in which it slides are pinned. That can leave one cell's modulus a fifth too high. The moduli are Voigt's averages, an upper bound. Neighbours are counted within 1.32 times the cation's usual distance to its three nearest anions, and their means are over the cations. The mean bond length averages each kind of bond's median. The formation energy is from the elements' crystals and molecules, whose runs had their own cutoff and k-meshes, with no correction. The electrons' responses are plain r²SCAN's. The spectrum is of independent electrons on a finer mesh, with the empty bands raised by HSE06's shift. Tauc's line is fitted where α is 30,000 to 200,000 per cm, and no gap is given where it ends well below the cells' lowest transitions. The index is at 633 nm, from ε∞ in a finite field, with that spectrum's dispersion.", "check_against_measurements": {"summary": "Against measurements on dense films and bulk glasses of oxides and oxynitrides, this method's mean error, and its root-mean-square error in a change, were: density 1% low and 5% (45 cases); Young's modulus 18% low and 21% (29 cases); index 1% high and 3% (34 cases); dielectric constant κ 3% low and 37% (76 cases); Tauc gap 13% low and 23% (31 cases, and 1 with no value). Over amorphous materials of all sorts, they were 1% high and 2% for 50 bond lengths, and 1% high and 13% for 53 coordination numbers. No formation energy or thermal conductivity was compared.", "properties": {"density": {"bar": "met", "least_change_taken_as_resolved": "12%"}, "Young's modulus": {"bar": "missed, with an error in a change of 21% (23% among films), against a bar of 11% and 64% for predicting no change", "least_change_taken_as_resolved": "26%"}, "refractive index": {"bar": "missed, with an error in a change of 4.1% among films, against a bar of 3.5% and 19% for predicting no change", "least_change_taken_as_resolved": "7%"}, "dielectric constant κ": {"bar": "missed, with an error in a change of 37% (45% among films), against a bar of 15% and 90% for predicting no change", "least_change_taken_as_resolved": "57%"}, "Tauc gap": {"bar": "missed, with an error in a change of 23%, against a bar of 9% and 39% for predicting no change", "least_change_taken_as_resolved": "26%"}, "mean bond length": {"bar": "missed, with an error in a change of 2.7% among films, against a bar of 2% and 22% for predicting no change", "least_change_taken_as_resolved": "4%"}, "mean coordination number": {"bar": "missed, with an error in a change of 13% (15% among films), against a bar of 10% and 69% for predicting no change", "least_change_taken_as_resolved": "17%"}}}, "atoms_in_the_cell": {"Ba": 3, "Hf": 18, "O": 69, "Ta": 12}, "density_g_per_cm3": 8.426, "youngs_modulus_gpa": 104.197, "mean_coordination": 6.333, "mean_bond_length_angstrom": 2.161, "formation_energy_ev_per_atom": -3.44, "static_dielectric_constant": 17.024, "refractive_index": 2.06, "tauc_gap_ev": 4.831, "bulk_modulus_gpa": 69.161, "shear_modulus_gpa": 41.716, "electronic_dielectric_constant": 4.105, "hse06_gap_between_levels_at_gamma_ev": 4.494, "failures": [], "structure_from_the_learned_potential": {"cubic_cell_side_angstrom": 11.208, "positions_angstrom": {"Ba": [[4.267, 5.861, 3.069], [6.869, 2.617, 4.047], [7.514, 6.824, 10.442]], "Hf": [[9.857, 9.696, 9.615], [0.757, 5.093, 8.949], [9.483, 6.45, 7.399], [8.187, 0.527, 7.283], [5.132, 1.141, 8.497], [4.667, 1.092, 0.687], [1.655, 6.096, 5.852], [6.807, 3.257, 0.032], [10.325, 0.977, 3.849], [2.021, 10.697, 10.102], [1.74, 0.046, 2.174], [3.286, 3.194, 6.594], [5.976, 9.323, 6.385], [2.281, 9.088, 5.588], [9.7, 9.171, 1.973], [9.804, 3.329, 6.341], [1.593, 3.025, 0.51], [3.864, 0.518, 4.599]], "O": [[0.255, 2.925, 10.059], [7.87, 3.705, 6.145], [2.754, 7.245, 0.807], [11.027, 6.138, 10.51], [2.781, 7.677, 7.07], [8.878, 1.417, 5.457], [9.22, 8.046, 8.65], [3.6, 2.711, 0.107], [4.187, 9.991, 5.751], [5.057, 8.105, 2.127], [7.579, 5.783, 7.817], [9.648, 5.337, 5.66], [1.688, 0.988, 0.316], [2.072, 4.697, 7.415], [1.608, 2.048, 7.196], [4.428, 1.42, 6.448], [9.999, 1.796, 7.779], [10.132, 4.498, 8.069], [10.239, 0.289, 11.185], [8.911, 7.664, 5.726], [6.21, 10.848, 7.748], [9.403, 10.163, 4.035], [10.098, 10.35, 7.346], [7.69, 9.81, 2.117], [9.096, 8.925, 0.048], [6.896, 2.125, 7.789], [8.813, 2.66, 11.01], [6.276, 8.673, 4.452], [11.132, 4.022, 1.256], [9.195, 4.63, 3.258], [3.271, 9.075, 9.771], [6.042, 2.252, 1.59], [2.388, 10.435, 4.0], [7.971, 4.719, 0.926], [0.841, 1.853, 2.787], [0.297, 6.502, 7.413], [5.154, 4.226, 6.454], [3.578, 0.972, 2.487], [2.694, 2.201, 4.768], [0.347, 0.252, 9.142], [0.684, 5.208, 4.324], [8.676, 0.185, 9.226], [6.005, 1.57, 10.333], [4.098, 2.979, 8.595], [3.788, 0.399, 9.849], [1.92, 10.402, 7.323], [5.14, 7.751, 10.515], [5.105, 10.313, 1.076], [11.04, 2.784, 4.84], [9.087, 2.043, 2.568], [2.344, 3.971, 2.268], [7.915, 10.017, 6.223], [0.148, 0.081, 5.383], [2.468, 9.888, 0.793], [5.233, 4.71, 0.351], [4.323, 5.75, 8.936], [0.559, 9.07, 10.129], [11.032, 10.722, 2.425], [2.904, 4.561, 5.038], [5.704, 0.103, 3.818], [2.247, 4.527, 10.406], [6.343, 4.112, 9.455], [0.3, 8.54, 5.534], [2.63, 7.388, 4.607], [6.867, 5.742, 4.127], [0.108, 8.04, 1.444], [5.369, 8.034, 7.711], [2.008, 6.826, 9.437], [9.039, 7.508, 2.943]], "Ta": [[6.083, 9.656, 2.873], [0.61, 0.508, 7.188], [9.401, 3.683, 1.661], [6.647, 4.132, 7.519], [10.047, 1.583, 9.954], [9.802, 9.392, 5.666], [1.507, 3.547, 3.884], [3.746, 7.543, 8.684], [4.083, 8.627, 0.534], [8.606, 6.201, 4.206], [0.992, 7.459, 11.109], [4.141, 4.252, 10.092]]}}, "structure_relaxed_by_dft": {"cubic_cell_side_angstrom": 11.079, "positions_angstrom": {"Ba": [[4.155, 6.037, 3.256], [6.685, 2.696, 4.107], [7.443, 6.758, 10.646]], "Hf": [[9.733, 9.637, 9.583], [0.666, 4.988, 8.925], [9.259, 6.345, 7.458], [8.086, 0.535, 7.117], [5.11, 1.232, 8.34], [4.643, 1.035, 0.576], [1.161, 6.122, 5.725], [6.724, 3.249, 0.117], [10.381, 0.929, 3.866], [2.038, 10.514, 9.771], [1.787, 11.024, 2.019], [3.238, 3.296, 6.45], [5.717, 9.319, 6.195], [2.007, 9.099, 5.507], [9.686, 9.004, 2.074], [9.735, 3.365, 6.262], [1.669, 2.963, 0.483], [3.781, 0.558, 4.492]], "O": [[0.263, 2.942, 9.954], [7.892, 4.193, 6.053], [2.804, 7.1, 0.872], [10.885, 6.053, 10.553], [2.549, 7.556, 6.905], [8.823, 1.533, 5.395], [9.042, 8.09, 8.515], [3.67, 2.689, 11.039], [3.88, 10.012, 5.833], [5.294, 7.869, 1.812], [7.348, 5.849, 8.018], [10.064, 5.423, 5.694], [1.748, 0.942, 0.186], [1.691, 4.557, 7.222], [1.827, 1.899, 7.189], [4.479, 1.518, 6.278], [10.019, 1.805, 7.643], [9.841, 4.412, 8.105], [10.054, 0.332, 0.041], [8.486, 7.375, 5.767], [6.178, 10.801, 7.599], [9.496, 9.978, 4.105], [9.886, 10.31, 7.117], [7.688, 9.625, 2.291], [9.041, 8.827, 0.156], [6.941, 2.272, 7.511], [8.74, 2.702, 10.971], [5.81, 8.454, 4.338], [0.002, 3.856, 1.417], [9.094, 4.248, 3.527], [3.369, 8.962, 9.534], [5.978, 2.17, 1.601], [2.495, 10.186, 3.766], [7.875, 4.612, 1.184], [0.919, 1.758, 2.759], [0.154, 6.527, 7.691], [5.131, 4.258, 6.176], [3.56, 0.957, 2.357], [2.789, 2.329, 4.634], [0.229, 0.24, 9.077], [0.627, 5.232, 3.889], [8.564, 0.259, 9.081], [6.05, 1.543, 10.174], [4.099, 3.037, 8.404], [3.817, 0.396, 9.63], [1.76, 10.189, 7.554], [5.04, 7.419, 10.188], [5.093, 10.134, 1.006], [0.014, 2.705, 4.906], [9.063, 1.815, 2.57], [2.511, 3.901, 2.146], [7.683, 9.94, 5.947], [0.597, 11.024, 5.3], [2.493, 9.675, 0.63], [5.212, 4.759, 0.354], [4.254, 5.565, 8.484], [0.541, 8.943, 10.032], [10.954, 10.577, 2.39], [2.672, 4.688, 4.99], [5.625, 0.035, 3.828], [2.242, 4.5, 10.3], [6.242, 4.014, 9.375], [0.074, 8.18, 5.658], [2.245, 7.435, 4.495], [6.795, 5.628, 3.944], [0.226, 7.935, 1.57], [5.243, 7.939, 7.428], [2.053, 6.732, 9.41], [9.048, 7.274, 3.038]], "Ta": [[5.976, 9.501, 2.771], [0.595, 0.566, 7.121], [9.325, 3.5, 1.775], [6.504, 4.24, 7.44], [9.906, 1.601, 9.856], [9.457, 9.082, 5.704], [1.505, 3.599, 3.702], [3.661, 7.382, 8.414], [4.101, 8.416, 0.371], [8.535, 5.964, 4.245], [1.026, 7.363, 11.05], [4.137, 4.302, 9.951]]}}, "run_times": ["melt and quench on the learned potential PET-MAD-S 1.6 (with VASP's single points, to correct its pressure), 6 runs (97 to 102 atoms): 7,218 to 10,060 s each on 4 vCPUs (AMD EPYC, Intel Xeon).", "r²SCAN+rVV10 relaxation in VASP, 6 runs (97 to 102 atoms): 334 to 3,930 s each on 16 vCPUs (AMD EPYC, Intel Xeon).", "r²SCAN response to a field in VASP, 4 runs (97 to 102 atoms): 1,608 to 2,796 s each on 16 vCPUs (AMD EPYC).", "r²SCAN+rVV10 force constants in VASP, 4 runs (97 to 102 atoms): 677 to 1,007 s each on 16 vCPUs (AMD EPYC).", "r²SCAN+rVV10 elastic constants in VASP, 6 runs (97 to 102 atoms): 1,097 to 1,574 s each on 16 vCPUs (AMD EPYC, Intel Xeon).", "HSE06 levels in VASP, 4 runs (97 to 102 atoms): 214 to 366 s each on 16 vCPUs (AMD EPYC, Intel Xeon).", "r²SCAN optical spectrum in VASP, 4 runs (97 to 102 atoms): 642 to 1,405 s each on 16 vCPUs (AMD EPYC, Intel Xeon)."]}